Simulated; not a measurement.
{"material": "amorphous SiO₂/largely crystalline HfO₂ with an oxide layer of 50% Ge and 50% La", "family": "dipole layers between amorphous silica and largely crystalline hafnia", "design": {"dopant": "Ge", "codopant": "La", "share": 50}, "added_cations_1e14_per_cm2": {"Ge": 3.63, "La": 3.63}, "method": "Learned potentials made this structure. NEP89 quenched the two films, and PET-MAD relaxed them, and then, with every mass set to 25 u, melted the middle of the stack at 5000 K, held it at 3200 K for 4.5 ps, cooled it to 1400 K in 9 ps and then to 100 K, and relaxed it. r²SCAN at 500 eV (PAW, Γ point, dipole correction) then relaxed it for up to 12 steps, towards 0.12 eV/Å. Atoms tagged 0 stayed where the potentials put them, and those tagged 2 moved as one body. The undoped stacks' and crystalline oxides' values were calculated beforehand in the DFT code, with the same PAW files. A threshold shift is the vacuum step of a blank, which is the same stack with a layer of HfO₂, less this stack's.", "check_against_measurements": "This method missed its check: for six elements, differences between mean shifts were 0.32 V off, where 0.25 was allowed and predicting no change gives 0.44. That supports a large change's direction, and not its size. The other quantities are unchecked. No measured shift was compared for Ge.", "limits": "There is no silicon channel, gate metal or fixed charge, and the layer was put at the interface by hand. The potentials have no explicit long-range electrostatics. PET-MAD's energies favour large dipoles more than r²SCAN's do, so it probably exaggerates differences between layers. The slab's free faces can set its gap. The melt's height is fixed by an assumed volume for each oxide, which the added thickness mostly repeats.", "note": "This is one small glass. Its step scatters from glass to glass by 0.6 to 1.2 V, depending on the layer, so only the mean of many is a prediction. A state's shares are as the DFT code divides it among the atoms, and another division would give other shares.", "zero_of_the_shifts": "The blank only adds HfO₂ to HfO₂, which should shift nothing, yet its vacuum step lies 0.26 ± 0.05 V from that of the stack with no layer, for an unknown cause. So the zero of these shifts is unsure by about that much, and those from the blank were mostly more negative than the measured ones.", "threshold_shift_of_all_cells_V": {"mean": -0.325, "standard_error": 0.071, "cells": 128, "mean_from_the_stack_with_no_layer": -0.06}, "r2SCAN": {"vacuum_step_hafnia_less_silica_eV": -2.958, "slab_gap_eV": 2.966, "highest_filled_state_shares": {"Si": 0.04, "O": 0.95, "Hf": 0.0, "La": 0.01, "Ge": 0.0}, "lowest_empty_state_shares": {"Si": 0.0, "O": 0.46, "Hf": 0.24, "La": 0.09, "Ge": 0.21}, "threshold_shift_V": 0.653, "largest_force_left_eV_per_angstrom": 0.102, "dopants": {"Ge": {"effective_coordination_number": 4.13, "oxygen_bond_angstrom": 1.774, "share_of_its_oxygens_on_Si": 0.12, "share_of_its_oxygens_on_Hf": 0.88}, "La": {"effective_coordination_number": 5.75, "oxygen_bond_angstrom": 2.479, "share_of_its_oxygens_on_Si": 0.52, "share_of_its_oxygens_on_Hf": 0.63}}, "Si_O_Si_bridges": 41, "oxygens_on_one_Si": 14, "O_O_bonds": 0}, "structure_from_the_learned_potentials": {"cell_angstrom": [10.5, 10.5, 29.0], "elements": "Si O Si Si Si O O Si O O Si O O O O O Si O Si O O O O Si O Si Si O O O O Si O O O Si Si Si O O O Si Si Si Si O Si O O O O O O Si O O Si O O O O O O O O O Si O O Si O O Hf Hf O O O O Hf O Hf O O O O O O O Hf O O O O Hf Hf O O O Hf Hf O O Hf Hf O O O Hf O O O O O O O Hf Hf O Hf O O O O O O O O Hf O Hf O Hf Hf O O Hf O Hf O Hf O Hf Hf O O O O O O O O La O Ge O O La O O La Ge O La Ge O Ge", "tags": "0001010000011000011101010110001101000011101101101010110000110100111010112122212111221112112122221221222122112211222122111122111212112112212211111111111111111111111111", "positions_angstrom": [[4.517, 4.554, 5.997], [3.075, 4.313, 6.69], [4.161, 9.939, 6.014], [3.981, 10.276, 11.403], [8.043, 7.101, 6.08], [3.96, 3.523, 13.03], [4.951, 3.144, 5.34], [3.866, 0.668, 8.495], [1.1, 3.578, 8.357], [8.564, 9.489, 8.446], [5.426, 1.963, 6.357], [8.497, 0.426, 10.779], [8.891, 3.11, 12.722], [9.339, 2.092, 8.085], [1.422, 2.11, 6.25], [8.844, 5.83, 5.483], [1.598, 0.598, 6.83], [7.438, 9.039, 12.988], [3.671, 2.052, 13.632], [5.764, 5.982, 9.472], [9.036, 8.365, 6.142], [4.171, 5.682, 11.641], [6.899, 2.22, 6.923], [7.185, 9.385, 14.545], [2.257, 0.732, 8.309], [5.731, 5.683, 11.076], [8.844, 9.565, 10.045], [7.51, 6.721, 7.577], [4.508, 1.939, 7.711], [8.569, 0.456, 6.188], [1.238, 7.211, 11.788], [1.093, 8.852, 11.679], [5.689, 4.797, 7.104], [0.073, 8.999, 17.093], [2.621, 10.382, 5.795], [6.006, 6.187, 7.876], [9.541, 4.578, 6.199], [8.461, 1.982, 6.704], [2.574, 9.47, 11.277], [6.354, 6.92, 11.932], [10.392, 9.143, 10.564], [9.264, 9.726, 6.978], [3.907, 5.151, 13.142], [1.024, 6.027, 12.845], [1.624, 3.633, 6.804], [0.46, 1.958, 11.753], [1.358, 1.617, 15.248], [5.227, 0.574, 5.542], [5.235, 9.254, 11.537], [0.638, 4.596, 5.939], [7.717, 8.47, 10.499], [5.017, 7.252, 7.155], [5.771, 7.512, 18.041], [6.646, 8.469, 11.686], [9.304, 4.631, 7.832], [4.519, 5.859, 5.006], [5.155, 7.275, 5.529], [0.322, 10.137, 7.023], [0.08, 5.91, 16.606], [1.46, 2.99, 16.117], [6.736, 7.377, 5.145], [2.078, 1.942, 13.863], [4.384, 8.617, 5.107], [4.37, 9.854, 7.653], [0.671, 9.446, 13.102], [9.685, 3.726, 10.241], [10.181, 3.332, 11.733], [8.979, 3.137, 5.682], [2.461, 5.77, 13.658], [10.008, 3.449, 8.717], [4.097, 0.837, 12.66], [0.515, 4.649, 12.256], [3.703, 2.87, 22.474], [10.318, 3.755, 17.147], [8.946, 1.459, 21.989], [3.705, 1.498, 23.948], [1.956, 3.988, 22.172], [4.815, 10.484, 17.187], [0.204, 2.873, 22.469], [10.303, 1.158, 15.235], [5.236, 1.321, 19.881], [2.71, 1.771, 17.971], [5.451, 1.459, 21.988], [3.701, 6.758, 23.919], [1.399, 7.224, 18.528], [8.862, 4.483, 18.431], [7.403, 2.304, 19.918], [1.958, 9.245, 22.16], [7.105, 8.948, 18.622], [0.848, 0.292, 19.64], [7.203, 4.318, 23.993], [8.69, 9.387, 15.165], [3.7, 4.316, 23.994], [0.206, 8.128, 22.44], [5.451, 5.466, 23.558], [8.952, 3.985, 22.177], [7.388, 10.482, 17.166], [3.709, 9.554, 23.978], [8.956, 0.203, 23.566], [5.21, 6.574, 19.797], [5.451, 3.986, 22.182], [0.205, 4.318, 23.987], [7.206, 8.124, 22.444], [5.615, 6.592, 15.978], [0.202, 6.758, 23.912], [5.449, 6.713, 21.966], [3.769, 2.79, 20.397], [8.622, 5.95, 19.973], [5.46, 9.242, 22.163], [1.956, 6.718, 21.962], [6.351, 10.219, 19.801], [9.435, 4.018, 15.346], [7.2, 1.5, 23.95], [0.208, 9.556, 23.978], [0.205, 1.499, 23.939], [9.286, 1.253, 19.813], [3.707, 8.125, 22.442], [7.2, 6.758, 23.921], [6.994, 3.673, 18.208], [3.821, 8.032, 20.347], [6.724, 5.118, 19.793], [9.644, 1.86, 17.867], [8.947, 6.714, 21.963], [7.21, 9.555, 23.983], [5.751, 4.955, 17.235], [5.351, 2.408, 18.144], [8.806, 7.309, 18.477], [1.955, 5.466, 23.551], [9.056, 9.84, 18.913], [7.201, 2.872, 22.475], [0.101, 5.594, 20.266], [6.025, 1.26, 16.202], [8.953, 5.466, 23.553], [2.165, 0.276, 15.785], [7.133, 7.669, 20.323], [5.458, 0.204, 23.567], [1.959, 1.462, 21.987], [9.346, 0.05, 16.662], [8.956, 9.243, 22.161], [1.959, 0.204, 23.564], [3.476, 0.27, 19.991], [1.998, 1.926, 19.864], [2.249, 9.166, 19.805], [6.118, 8.419, 15.284], [2.606, 9.2, 17.841], [6.476, 4.399, 11.671], [0.324, 8.413, 20.348], [4.475, 2.12, 15.096], [1.478, 4.189, 18.444], [3.64, 6.441, 16.351], [0.133, 2.648, 20.368], [1.75, 7.605, 15.977], [0.0, 6.559, 14.049], [9.43, 5.775, 15.252], [7.713, 6.061, 15.146], [6.744, 0.472, 14.523], [3.553, 3.982, 17.182], [7.254, 2.81, 16.379], [3.44, 5.539, 19.438], [7.108, 3.913, 13.745], [1.637, 5.688, 19.456], [4.23, 0.63, 10.049], [9.513, 0.555, 12.776], [10.232, 8.307, 18.689], [5.065, 5.507, 14.263], [3.13, 0.238, 17.243]]}, "structure_after_r2SCAN": {"cell_angstrom": [10.5, 10.5, 29.0], "elements": "Si O Si Si Si O O Si O O Si O O O O O Si O Si O O O O Si O Si Si O O O O Si O O O Si Si Si O O O Si Si Si Si O Si O O O O O O Si O O Si O O O O O O O O O Si O O Si O O Hf Hf O O O O Hf O Hf O O O O O O O Hf O O O O Hf Hf O O O Hf Hf O O Hf Hf O O O Hf O O O O O O O Hf Hf O Hf O O O O O O O O Hf O Hf O Hf Hf O O Hf O Hf O Hf O Hf Hf O O O O O O O O La O Ge O O La O O La Ge O La Ge O Ge", "tags": "0001010000011000011101010110001101000011101101101010110000110100111010112122212111221112112122221221222122112211222122111122111212112112212211111111111111111111111111", "positions_angstrom": [[4.517, 4.554, 5.997], [3.075, 4.313, 6.69], [4.161, 9.939, 6.014], [3.818, 10.202, 11.366], [8.043, 7.101, 6.08], [3.715, 3.472, 12.831], [4.951, 3.144, 5.34], [3.866, 0.668, 8.495], [1.1, 3.578, 8.357], [8.564, 9.489, 8.446], [5.426, 1.963, 6.357], [8.299, 0.385, 10.785], [8.805, 2.893, 12.659], [9.339, 2.092, 8.085], [1.422, 2.11, 6.25], [8.844, 5.83, 5.483], [1.598, 0.598, 6.83], [7.288, 9.082, 12.885], [3.406, 2.038, 13.5], [5.722, 6.008, 9.466], [9.036, 8.365, 6.142], [4.067, 5.693, 11.581], [6.899, 2.22, 6.923], [6.947, 9.477, 14.412], [2.257, 0.732, 8.309], [5.635, 5.664, 11.045], [8.678, 9.536, 10.048], [7.51, 6.721, 7.577], [4.508, 1.939, 7.711], [8.569, 0.456, 6.188], [1.074, 7.05, 11.624], [1.004, 8.689, 11.71], [5.689, 4.797, 7.104], [-0.178, 9.116, 16.933], [2.621, 10.382, 5.795], [6.006, 6.187, 7.876], [9.541, 4.578, 6.199], [8.461, 1.982, 6.704], [2.419, 9.375, 11.22], [6.273, 6.872, 11.947], [10.181, 9.137, 10.787], [9.264, 9.726, 6.978], [3.733, 5.09, 13.037], [0.848, 5.899, 12.729], [1.624, 3.633, 6.804], [0.347, 1.8, 11.568], [1.088, 1.707, 15.106], [5.227, 0.574, 5.542], [5.043, 9.154, 11.537], [0.638, 4.596, 5.939], [7.518, 8.442, 10.406], [5.017, 7.252, 7.155], [5.527, 7.615, 17.876], [6.487, 8.425, 11.629], [9.304, 4.631, 7.832], [4.519, 5.859, 5.006], [5.155, 7.275, 5.529], [0.322, 10.137, 7.023], [-0.166, 6.06, 16.426], [1.176, 3.083, 15.955], [6.736, 7.377, 5.145], [1.801, 1.985, 13.71], [4.384, 8.617, 5.107], [4.37, 9.854, 7.653], [0.754, 9.137, 13.25], [9.598, 3.717, 10.223], [10.073, 3.176, 11.664], [8.979, 3.137, 5.682], [2.282, 5.713, 13.547], [10.008, 3.449, 8.717], [3.842, 0.742, 12.645], [0.414, 4.462, 12.25], [3.441, 2.95, 22.316], [10.041, 3.882, 16.986], [8.684, 1.54, 21.831], [3.443, 1.578, 23.79], [1.694, 4.068, 22.014], [4.559, 10.576, 17.044], [-0.058, 2.954, 22.311], [10.042, 1.231, 15.089], [4.972, 1.414, 19.72], [2.45, 1.882, 17.818], [5.19, 1.54, 21.83], [3.439, 6.838, 23.761], [1.13, 7.358, 18.362], [8.569, 4.593, 18.252], [7.119, 2.403, 19.786], [1.696, 9.325, 22.002], [6.84, 9.054, 18.461], [0.58, 0.396, 19.464], [6.942, 4.399, 23.835], [8.447, 9.484, 15.05], [3.438, 4.396, 23.836], [-0.055, 8.208, 22.282], [5.19, 5.546, 23.4], [8.69, 4.065, 22.019], [7.123, 10.596, 17.024], [3.448, 9.634, 23.82], [8.694, 0.284, 23.408], [4.942, 6.664, 19.599], [5.19, 4.066, 22.024], [-0.056, 4.399, 23.829], [6.944, 8.205, 22.286], [5.341, 6.692, 15.813], [-0.059, 6.838, 23.754], [5.187, 6.793, 21.808], [3.51, 2.881, 20.246], [8.352, 6.05, 19.797], [5.199, 9.323, 22.005], [1.694, 6.798, 21.804], [6.047, 10.29, 19.642], [9.169, 4.13, 15.186], [6.939, 1.58, 23.792], [-0.054, 9.636, 23.82], [-0.056, 1.579, 23.781], [9.036, 1.352, 19.646], [3.446, 8.206, 22.284], [6.939, 6.839, 23.763], [6.689, 3.793, 18.06], [3.56, 8.117, 20.191], [6.456, 5.216, 19.661], [9.357, 1.986, 17.716], [8.686, 6.795, 21.805], [6.948, 9.635, 23.826], [5.421, 5.094, 17.156], [5.085, 2.499, 17.98], [8.547, 7.41, 18.315], [1.693, 5.546, 23.393], [8.795, 9.945, 18.75], [6.939, 2.952, 22.317], [-0.166, 5.703, 20.078], [5.753, 1.356, 16.061], [8.691, 5.546, 23.395], [1.886, 0.365, 15.649], [6.871, 7.766, 20.164], [5.197, 0.284, 23.409], [1.698, 1.542, 21.829], [9.085, 0.157, 16.543], [8.694, 9.323, 22.003], [1.697, 0.284, 23.406], [3.205, 0.366, 19.844], [1.742, 2.013, 19.708], [1.99, 9.253, 19.631], [5.86, 8.515, 15.116], [2.343, 9.318, 17.686], [6.34, 4.349, 11.61], [0.047, 8.526, 20.194], [4.155, 2.152, 14.986], [1.194, 4.33, 18.221], [3.366, 6.682, 16.079], [-0.124, 2.746, 20.213], [1.459, 7.871, 15.584], [-0.241, 6.511, 13.826], [9.172, 5.896, 15.104], [7.459, 6.178, 15.05], [6.495, 0.56, 14.393], [3.264, 4.119, 16.934], [6.95, 2.944, 16.213], [3.16, 5.652, 19.224], [7.046, 3.85, 13.642], [1.36, 5.812, 19.244], [4.165, 0.589, 10.065], [9.475, 0.391, 12.68], [9.995, 8.381, 18.512], [4.837, 5.379, 14.224], [2.875, 0.347, 17.091]]}, "run_times": ["melt and quench of 2 cells with the learned potential PET-MAD, 64 runs (166 atoms): 2,904 to 7,029 s each on 4 vCPUs (AMD EPYC, Intel Xeon).", "r²SCAN relaxation, 128 runs (166 atoms): 100 to 1,535 s each on 16 vCPUs (AMD EPYC, Intel Xeon).", "HSE06 single point, 4 runs (166 atoms): 404 to 807 s each on 16 vCPUs (AMD EPYC, Intel Xeon)."]}